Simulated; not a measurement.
{"formula": "V4Mo3Cr2", "space_group": "C2/m", "property": "optical response and colour of a metal", "method": {"name": "r²SCAN", "program": "dft", "known_error": "In our tests on 21 metals, its reflectance near 633 nm missed the measured one by 4 percentage points in the median, but by 19 to 28 in copper, TiN and AuAl₂, and in an earlier test by 38 in VN."}, "notes": ["The spectrum is that of independent particles, without local fields or spin–orbit coupling. The free electrons' damping isn't calculated, but taken as 0.1 eV. The transitions between bands are smeared by 0.1 eV, and their lifetimes, which would smooth peaks and dips, are left out.", "A reflectance is a flat surface's at normal incidence, and the colour is that of its mirror reflection in daylight. They and ε are means over polarisations. The film is free-standing and has that mean ε, and the sunlight is AM1.5G. The sphere is far smaller than the wavelength, and a value for a range is a mean over photon energy. The dip is the lowest clear local minimum from 390 to 750 nm, and its place is only rough.", "The lowest plasmon is taken as the first energy at which ε₁ rises through zero with an ε₂ under 2, or under 5 if that zero is sharp. The strongest peak of energy loss can lie far higher. Over 8 eV ε₁ often grazes zero, so the plasmon can be many eV wide, and another zero could have counted. Its energy hasn't been tested against measurement.", "The remaining notes are on the crystal's structure and ground state.", "r²SCAN puts the magnetic metals Cr, Fe and Co too low in energy beside many of their compounds, so one that has been made can seem unstable, most of all where that element is among its competing phases."], "structure": {"cell": {"a": 9.021, "b": 4.231, "c": 6.537, "beta": 102.14}, "sites": [["V", "4i", 0.1146, 0, 0.6669], ["V", "4i", 0.3326, 0, 0.0056], ["Mo", "2a", 0, 0, 0], ["Mo", "4i", 0.4391, 0, 0.662], ["Cr", "4i", 0.2227, 0, 0.3331]], "relaxed_in": "r²SCAN", "starting_structure": "a calculated one from the Alexandria database"}, "values": {"unscreened_plasma_energy_of_free_electrons_eV": 5.84, "least_unscreened_plasma_energy_over_polarisations_eV": 5.56, "polarisation_of_plasmon_and_onset": "none, as they are those of the mean ε", "lowest_plasmon_eV": 11.07, "interband_onset_eV": null, "reflectance_percent": {"450 nm": 58, "550 nm": 61, "633 nm": 60, "650 nm": 60}, "permittivity_at_633_nm": {"ε1": 0.47, "ε2": 31}, "dip_in_reflectance": {"wavelength_nm": 410, "reflectance_percent": 56}, "interband_ε2": {"0.5 eV": 91, "0.75 eV": 64, "1 eV": 44, "1.25 eV": 37, "1.5 eV": 33, "2 eV": 31, "3 eV": 24, "5 eV": 14}, "colour_CIELAB": {"L*": 82, "a*": -1, "b*": 2, "C*": 3}, "sunlight_absorbed_by_an_opaque_piece_percent": 34, "daylight_through_a_10_nm_film_percent": 13, "width_of_hyperbolic_range_eV": 0.0, "absorption_of_a_small_sphere_in_water_um2_per_um3": {"400 to 700 nm": 9.5, "700 to 1350 nm": 3.8}, "mean_interband_ε2_from_800_to_2500_nm": 50}, "ground_state": {"method": "r²SCAN", "program": "dft", "energy_above_hull_meV_per_atom": 75, "magnetic_order": "none"}, "notes_on_the_results": {"notes": ["The free electrons' plasma energy is 5.84 eV (6.2 at 46° from c, 5.8 along b and 5.6 at 34° from a). The mean ε₁ first rises through zero at 1.89 eV, but with an ε₂ of 31 that is too damped to count as a plasmon. The lowest zero that is sharp, or has little loss, is the plasmon at 11.07 eV.", "The mean ε₂ of the transitions between bands is already over 1 at 0.3 eV, the lowest energy that is looked at, so no onset is given. A clear window, in which it stays under 1 just above the plasmon, is looked for only where the plasmon lies under 5 eV.", "At 633 nm, by axis, ε is −0.15 + 31i at 35° from c, 0.17 + 32i along b and 1.4 + 30i at 47° from a.", "The absorption of a small sphere of it in water has no strong, clear peak between 0.5 and 5 eV, but rises to 25 μm² per μm³ by 5 eV. The sphere's plasmon needs ε₁ near −3.5 and a small ε₂.", "From 2.80 eV to 3.46 eV, ε₁ is negative for one polarisation and positive for another, and that is the widest of several such stretches. But to count as hyperbolic it has to be larger in size than ε₂ in both, and no such range is 0.05 eV wide. Within that stretch it comes nearest at 3.24 eV, where ε is −1.2 + 25i nearly perpendicular to the ab plane and 0.99 + 24i along b."]}, "run_times": {"this_property": ["r²SCAN single point with independent-particle optics (9 atoms, 480 k-points, 240-point k-mesh for the optics, 147 bands, k·p interpolation between the k-points): 2.9 min on 4 vCPUs (AMD EPYC)."]}}